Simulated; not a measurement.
{"conductor": "WSi2 (C11b)", "grain_boundary": "asymmetric 47° boundary (-3 7 -6)/(-3 1 -6)", "series": ["Asymmetric high-angle grain boundaries in WSi2 (C11b)"], "method_of_the_energies": "Plane-wave PAW DFT in our DFT code, at 0 K, without vibrations or spin–orbit coupling. The periodic cell has 246 atoms, and two boundaries about 17 Å apart, which an inversion makes alike. r²SCAN relaxed its atoms (to 0.015 eV/Å, on a coarser mesh, and without the program's test for saddles) and its third vector. The energies are single points on a mesh of 20 k-points in the whole zone, in a single layer along the normal, with a Gaussian smearing of 0.15 eV extrapolated to none, and with the search for lower electronic states on. Those in PBEsol and RPBE are on r²SCAN's structures, scaled evenly to each method's own bulk volume. The plane waves fade out smoothly around 450 eV in r²SCAN, 450 eV in PBEsol and 450 eV in RPBE. The boundary's energy is the excess over the perfect crystal, strained as each grain is, on the same k-points in the plane, so that much of their error cancels.", "method_of_the_resistance": "Landauer transmission at zero bias between two semi-infinite perfect crystals, from plane-wave PAW DFT in our DFT code, in r²SCAN, PBEsol, LAK (the meta-GGA of Lebeda, Aschebrock and Kümmel) and PBEsol+SOC (with spin–orbit coupling), all on one structure. The junction's potential comes from a slab of 426 atoms, with about 20 Å or more of each crystal, k-points that span 38 Å or more, a Gaussian smearing of 0.1 eV and no search for lower electronic states. Each crystal's potential comes from a bulk run of its own. The plane waves fade out smoothly around 330 eV in r²SCAN, 330 eV in PBEsol, 570 eV in LAK and 330 eV in PBEsol+SOC. The conductance per area, G, is averaged over the electrons' energies at 300 K, with the atoms at rest, and is summed over 130 inequivalent k-points in r²SCAN, on a fixed mesh of 16×16. With G₁ and G₂ the perfect crystals' ballistic conductances, the specific resistance is 1/G − (1/G₁ + 1/G₂)/2, a formula that takes the arriving electrons' directions to be randomised. 1 fΩ m² is 10⁻¹⁵ Ω m². The junction is one boundary of the periodic cell, cut midway to the next on each side, and not relaxed again. The program's second, refined self-consistent run was left out.", "structure_found_by": "Learned potentials only proposed the structures. 4 independent searches, and one more from their best, made 10,579 trials on the learned PET-MAD-XS, many with annealing, that varied the grains' slide and the boundary's number of atoms, and exchanged unlike atoms, at the crystal's own composition. The learned PET-MAD ranked the best, and another learned potential annealed the lowest again. r²SCAN relaxed 23 candidates, and this is the lowest that ended soundly, as the relaxation's mesh ranked them. No larger repeat was tried, and the search kept the boundary to a layer about 10 Å thick.", "tests": "These tests began from our usual meshes, which have a single layer of k-points along the normal. We tested one randomly drawn high-angle boundary in each of nine conductors, in r²SCAN. Grains about 1.7 times as thick changed the energy by at most 3%. Outside MoSi2, they changed the resistance by 4% in Cu and by under 2% in the rest. In six, 18 Å of each crystal in place of 11, and a finer sum over k-points, each changed the resistance by under 1%. MoSi2's changed by 7% with a longer slab and by 2% with a finer sum. Searches twice as long, from other seeds, changed the energy by at most 1.9% for eight boundaries in elemental metals and eight in compounds, but two of their resistances by 5 and 9%. For one boundary each in CoAl, RhAl, IrAl, NiSi and NiSi2, 22 Å of each crystal in place of 15 changed the resistance by at most 0.4%, though a crystal's potential had strayed by up to 0.5 eV. On 15 ordered grain boundaries in 11 conductors, 25 Å of each crystal in the slab changed the resistance by at most 0.5%. As a second code, SIESTA with TBtrans repeated 21 of our smaller general boundaries and faults in PBEsol, on the same structures and by the same formula. Of those, 9 had guests, and all were drawn at random. Our DFT code's whole resistance differed from SIESTA's by a median 0.9%, and by at most 19%.", "lab_check": "We found no usable measurement of the resistance of a boundary or fault in such a compound. On elemental metals' clean boundaries this method missed its lab check, as in earlier studies, since real polycrystals resisted up to several times as much. These energies haven't been compared with measurements.", "geometry": {"chosen": "At random, from the boundaries with unlike planes on the two sides that fit a small periodic cell, are turned by over 15° and lie over 10° from a symmetric one. It stands for a general boundary, but isn't a draw from a real film's.", "lower grain": {"plane": "(-3 7 -6)", "along_x": "[-2 0 1]"}, "upper grain": {"plane": "(-3 1 -6)", "along_x": "[-2 0 1]"}, "disorientation_deg": 47, "that_smallest_equivalent_rotation's_axis_from_the_boundary's_normal_deg": 90, "largest_strain_of_either_grain_in_the_plane_percent": 0.19, "r²SCAN_lattice_constants_A": [3.212, 3.212, 7.804]}, "doubts": ["Some of these results are doubtful; see the notes after them."], "energy_J_m2": {"r²SCAN": 2.27, "PBEsol": 2.23, "RPBE": 2.0}, "resistance": {"r²SCAN": {"specific_resistance_fOhm_m2": 24.8, "conductance_per_fOhm_m2": 0.03173, "perfect_crystal's_ballistic_conductance_per_fOhm_m2": {"lower grain": 0.142, "upper grain": 0.154}, "percent_of_channels_reflected": {"lower grain": 77.7, "upper grain": 79.4}, "percent_that_must_reflect_for_want_of_a_channel_at_the_same_wavevector_of_this_cell": {"lower grain": 13.0, "upper grain": 19.0}, "change_in_the_resistance_on_every_other_k_point_percent": -11.3}, "PBEsol": {"specific_resistance_fOhm_m2": 21.6, "conductance_per_fOhm_m2": 0.03578, "perfect_crystal's_ballistic_conductance_per_fOhm_m2": {"lower grain": 0.151, "upper grain": 0.165}, "percent_of_channels_reflected": {"lower grain": 76.3, "upper grain": 78.3}, "percent_that_must_reflect_for_want_of_a_channel_at_the_same_wavevector_of_this_cell": {"lower grain": 12.0, "upper grain": 19.0}, "change_in_the_resistance_on_every_other_k_point_percent": -8.2}, "LAK": {"specific_resistance_fOhm_m2": 26.5, "conductance_per_fOhm_m2": 0.02986, "perfect_crystal's_ballistic_conductance_per_fOhm_m2": {"lower grain": 0.137, "upper grain": 0.147}, "percent_of_channels_reflected": {"lower grain": 78.3, "upper grain": 79.7}, "percent_that_must_reflect_for_want_of_a_channel_at_the_same_wavevector_of_this_cell": {"lower grain": 14.0, "upper grain": 20.0}, "change_in_the_resistance_on_every_other_k_point_percent": -9.8}, "PBEsol+SOC": {"specific_resistance_fOhm_m2": 20.1, "conductance_per_fOhm_m2": 0.03749, "perfect_crystal's_ballistic_conductance_per_fOhm_m2": {"lower grain": 0.146, "upper grain": 0.16}, "percent_of_channels_reflected": {"lower grain": 74.3, "upper grain": 76.6}, "percent_that_must_reflect_for_want_of_a_channel_at_the_same_wavevector_of_this_cell": {"lower grain": 11.0, "upper grain": 19.0}, "change_in_the_resistance_on_every_other_k_point_percent": -6.6}}, "its_range_across_methods_as_percent_of_their_mean": 27.2, "resistivity_that_one_such_boundary_across_a_line_every_10_nm_would_add_uOhm_cm": {"r²SCAN": 248, "PBEsol": 216, "LAK": 265, "PBEsol+SOC": 201}, "resistance_over_that_of_a_wall_that_scatters_every_electron_at_random": {"r²SCAN": 3.7, "PBEsol": 3.4, "LAK": 3.8, "PBEsol+SOC": 3.1}, "copper_by_the_same_methods": {"of": "the mean of six asymmetric high-angle grain boundaries", "specific_resistance_fOhm_m2": {"r²SCAN": 0.185, "PBEsol": 0.184, "LAK": 0.19}, "this_one's_over_that": {"r²SCAN": 130, "PBEsol": 120, "LAK": 140}}, "another_form_of_this_boundary": {"about": "In r²SCAN, the highest form on which one of the searches ended, as the relaxation's mesh ranked them.", "energy_J_m2": 2.38, "specific_resistance_fOhm_m2": 20.3}, "the_boundary": {"about": "In r²SCAN, against the perfect crystal with as many atoms. An atom is disturbed if its dozen or so nearest neighbours lie, as a root mean square, over 0.26 Å from their places on either side, where one of the wrong element counts as missing.", "repeat's_area_A2": 100.4, "excess_volume_A3_per_A2": 0.38, "disturbed_atoms_per_nm2": 41.8, "thickness_of_their_layer_A": 6.3, "change_in_pairs_within_2.92_A_per_nm2": {"Si–Si": -8.0, "Si–W": -18.9, "W–W": 0.0}, "shortest_distances_A": {"Si–Si": {"here": 2.3, "in_the_bulk": 2.58}, "Si–W": {"here": 2.42, "in_the_bulk": 2.61}, "W–W": {"here": 3.01, "in_the_bulk": 3.21}}, "roomiest_hole's_distance_to_its_atoms_A": {"here": 2.19, "in_the_bulk": 1.74}}, "structure": {"repeat_in_the_plane_A": [[10.1072, 0.0, 0.0], [-2.0654, 9.9375, 0.0]], "lower_crystal": {"fills_the_heights_below_A": 0.0, "vectors_A": [[-10.1072, 0.0, 0.0], [2.0654, -9.9375, 0.0], [-2.0021, -4.0359, 0.4011]], "atoms_A": [["W", 4.023, 5.749, 1.404], ["Si", 6.044, 7.203, 0.598], ["Si", 8.038, 8.636, -0.197]]}, "atoms_between_A": [["Si", 0.001, 1.3, 0.197], ["W", 1.986, 7.917, 0.201], ["Si", 6.039, 4.605, 0.203], ["Si", 6.042, 7.202, 0.598], ["W", -0.016, 3.885, 0.6], ["Si", 4.034, 0.564, 0.606], ["Si", 4.038, 3.164, 0.998], ["W", 6.026, 9.782, 1.0], ["Si", -0.032, 6.464, 1.014], ["W", 4.02, 5.745, 1.399], ["Si", 8.071, 2.433, 1.404], ["Si", -0.03, 9.063, 1.405], ["W", 2.015, 1.714, 1.802], ["Si", 8.08, 5.032, 1.806], ["Si", 4.002, 8.331, 1.809], ["Si", 6.074, 0.998, 2.202], ["W", 8.06, 7.611, 2.206], ["Si", 1.99, 4.293, 2.211], ["W", 6.054, 3.589, 2.598], ["Si", 2.0, 6.893, 2.615], ["Si", -0.001, 0.249, 2.623], ["W", 1.981, 9.474, 2.997], ["Si", 0.001, 2.853, 3.012], ["Si", 6.042, 6.164, 3.018], ["Si", 4.038, 2.125, 3.41], ["Si", 6.046, 8.748, 3.413], ["W", -0.01, 5.44, 3.425], ["Si", 4.018, 4.733, 3.775], ["W", 8.099, 1.398, 3.777], ["Si", -0.033, 8.014, 3.822], ["W", 4.005, 7.304, 4.182], ["Si", 2.019, 0.677, 4.192], ["Si", 8.084, 3.988, 4.21], ["Si", 4.021, 9.876, 4.595], ["W", 2.002, 3.262, 4.623], ["Si", 8.075, 6.571, 4.64], ["Si", 6.06, 2.552, 5.013], ["W", 8.066, 9.141, 5.026], ["Si", 2.0, 5.838, 5.07], ["W", 6.036, 5.127, 5.379], ["Si", 2.004, 8.466, 5.446], ["Si", -0.011, 1.824, 5.474], ["W", 4.056, 1.119, 5.713], ["Si", 6.038, 7.657, 5.808], ["Si", -0.039, 4.38, 5.897], ["Si", 4.029, 3.763, 6.113], ["Si", 8.133, 0.362, 6.151], ["W", -0.069, 6.975, 6.258], ["W", 8.031, 2.886, 6.518], ["Si", 4.057, 6.244, 6.589], ["Si", 0.013, 9.621, 6.597], ["W", 4.091, 8.764, 6.959], ["Si", 1.997, 2.148, 6.985], ["Si", 7.925, 5.379, 7.063], ["Si", 6.083, 1.406, 7.285], ["W", 2.063, 4.858, 7.453], ["Si", 8.136, 8.099, 7.643], ["W", 0.032, 0.739, 7.796], ["Si", 2.022, 7.557, 7.846], ["Si", 4.138, 2.485, 8.099], ["Si", 6.116, 9.25, 8.289], ["Si", 0.11, 5.986, 8.547], ["W", 6.24, 3.904, 8.737], ["Si", 4.184, 5.443, 8.905], ["Si", 8.314, 2.214, 8.915], ["W", 0.085, 8.761, 8.923], ["Si", 0.233, 3.669, 9.439], ["Si", 4.064, 0.321, 9.545], ["Si", 4.06, 8.862, 9.563], ["W", 6.099, 7.082, 9.579], ["W", 2.16, 2.119, 9.586], ["Si", 8.107, 5.44, 9.633], ["Si", 6.168, 1.833, 10.321], ["Si", 8.154, 8.559, 10.357], ["Si", 4.148, 3.517, 10.399], ["W", 2.128, 5.221, 10.438], ["W", 8.197, 0.262, 10.517], ["Si", 0.162, 6.948, 10.639], ["Si", 0.114, 1.646, 11.104], ["Si", 4.073, 6.727, 11.111], ["W", 8.201, 3.379, 11.152], ["Si", 6.141, 5.008, 11.17], ["Si", 2.115, 0.052, 11.181], ["W", 2.108, 8.367, 11.304], ["Si", 2.11, 3.165, 11.959], ["Si", 6.131, 8.075, 11.961], ["Si", 0.088, 4.779, 11.976], ["W", 4.143, 1.492, 12.002], ["W", 8.168, 6.457, 12.012], ["Si", 4.123, 9.787, 12.039], ["Si", 6.159, 2.931, 12.776], ["W", 4.138, 4.603, 12.798], ["Si", 2.118, 6.261, 12.806], ["Si", 8.213, 1.306, 12.827], ["W", -1.953, 9.57, 12.833], ["Si", 0.076, 7.952, 12.878], ["Si", 8.2, 4.399, 13.594], ["Si", 6.137, 6.047, 13.601], ["Si", 2.121, 1.085, 13.602], ["W", 0.105, 2.737, 13.603], ["Si", 2.105, 9.366, 13.615], ["W", 4.13, 7.697, 13.626], ["Si", 4.153, 2.536, 14.382], ["Si", 8.172, 7.504, 14.405], ["Si", 6.132, 9.156, 14.408], ["Si", 2.115, 4.185, 14.407], ["W", 0.09, 5.842, 14.417], ["W", 6.178, 0.889, 14.423], ["Si", 4.147, 5.637, 15.197], ["W", 6.17, 3.979, 15.198], ["Si", 0.124, 0.673, 15.201], ["Si", 8.194, 2.329, 15.219], ["Si", 2.108, 7.294, 15.222], ["W", 0.085, 8.959, 15.235], ["Si", 0.117, 3.772, 15.994], ["Si", 4.138, 8.747, 16.005], ["W", 6.159, 7.085, 16.009], ["Si", 8.181, 5.426, 16.01], ["W", 2.139, 2.122, 16.012], ["Si", 4.159, 0.471, 16.026], ["Si", 0.106, 6.879, 16.802], ["Si", 4.148, 3.565, 16.811], ["W", 2.129, 5.222, 16.811], ["Si", 6.194, 1.919, 16.815], ["W", 8.213, 0.262, 16.815], ["Si", 8.171, 8.542, 16.824]], "upper_crystal": {"fills_the_heights_above_A": 17.213, "vectors_A": [[4.0209, 4.9688, 0.0], [-6.0863, 4.9688, 0.0], [-0.0075, 3.1066, 0.8007]], "atoms_A": [["W", 2.113, 11.44, 18.414], ["Si", 4.129, 11.853, 16.806], ["Si", 6.118, 12.262, 15.219]]}}, "notes_on_the_results": {"doubts": ["Fewer than two of the independent searches ended on a form that r²SCAN puts within 0.03 J/m² of this one, so a lower one may well exist.", "In r²SCAN, PBEsol, LAK and PBEsol+SOC: a crystal has few channels. "]}, "run_times": ["r²SCAN relaxation of the bulk, in our DFT code (3 atoms): 50 s on 16 vCPUs (AMD EPYC).", "r²SCAN relaxation of the two strained crystals, in our DFT code (3 atoms): 49 s on one H100.", "search for the boundary's low forms, on the learned potentials PET-MAD-XS and PET-MAD, 5 runs: 5,486 to 5,512 s each on 32 vCPUs (AMD EPYC).", "anneals by molecular dynamics, and relaxations with a learned potential, and not DFT, 3 runs (231 to 246 atoms): 331 to 894 s each on one shared H100.", "r²SCAN relaxation of a form of the boundary, in our DFT code, 23 runs (231 to 252 atoms): 149 to 3,715 s each on 16 vCPUs (AMD EPYC, AMD EPYC 9755, Intel Xeon, Intel Xeon 6975P-C).", "r²SCAN single points of the grains' perfect crystals, in our DFT code, 2 runs (3 atoms): 8 to 34 s each on 16 vCPUs (AMD EPYC, Intel Xeon 6975P-C).", "r²SCAN single point of the bicrystal, in our DFT code, 2 runs (246 to 252 atoms): 1,336 to 4,004 s each on 32 vCPUs (AMD EPYC, Intel Xeon).", "PBEsol relaxation of the bulk, in our DFT code (3 atoms): 18 s on one H200.", "PBEsol single point of the bicrystal, in our DFT code (246 atoms): 703 s on 32 vCPUs (AMD EPYC 9755).", "PBEsol single points of the grains' perfect crystals, in our DFT code (3 atoms): 23 s on 16 vCPUs (AMD EPYC).", "RPBE relaxation of the bulk, in our DFT code (3 atoms): 15 s on one H200.", "RPBE single point of the bicrystal, in our DFT code (246 atoms): 335 s on 32 vCPUs (AMD EPYC).", "RPBE single points of the grains' perfect crystals, in our DFT code (3 atoms): 25 s on 16 vCPUs (AMD EPYC).", "r²SCAN transmission in our DFT code, 2 runs (426 to 429 atoms): 285 to 333 s each on one H100.", "PBEsol transmission in our DFT code (426 atoms): 298 s on one H100.", "LAK transmission in our DFT code (426 atoms): 353 s on one H100.", "PBEsol+SOC transmission in our DFT code (426 atoms): 2,383 s on one H100."]}